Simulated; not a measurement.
{"material": "amorphous SiO₂/largely crystalline HfO₂ with an oxide layer of 75% Pb and 25% Ta", "family": "dipole layers between amorphous silica and largely crystalline hafnia", "design": {"dopant": "Pb", "codopant": "Ta", "share": 25}, "added_cations_1e14_per_cm2": {"Pb": 5.44, "Ta": 1.81}, "method": "Learned potentials made this structure. NEP89 quenched the two films, and PET-MAD relaxed them, and then, with every mass set to 25 u, melted the middle of the stack at 5000 K, held it at 3200 K for 4.5 ps, cooled it to 1400 K in 9 ps and then to 100 K, and relaxed it. r²SCAN at 500 eV (PAW, Γ point, dipole correction) then relaxed it for up to 12 steps, towards 0.12 eV/Å. Atoms tagged 0 stayed where the potentials put them, and those tagged 2 moved as one body. The undoped stacks' and crystalline oxides' values were calculated beforehand in the DFT code, with the same PAW files. A threshold shift is the vacuum step of a blank, which is the same stack with a layer of HfO₂, less this stack's.", "check_against_measurements": "This method missed its check: for six elements, differences between mean shifts were 0.32 V off, where 0.25 was allowed and predicting no change gives 0.44. That supports a large change's direction, and not its size. The other quantities are unchecked. No measured shift was compared for Pb.", "limits": "There is no silicon channel, gate metal or fixed charge, and the layer was put at the interface by hand. The potentials have no explicit long-range electrostatics. PET-MAD's energies favour large dipoles more than r²SCAN's do, so it probably exaggerates differences between layers. The slab's free faces can set its gap. The melt's height is fixed by an assumed volume for each oxide, which the added thickness mostly repeats.", "note": "This is one small glass. Its step scatters from glass to glass by 0.6 to 1.2 V, depending on the layer, so only the mean of many is a prediction. A state's shares are as the DFT code divides it among the atoms, and another division would give other shares.", "zero_of_the_shifts": "The blank only adds HfO₂ to HfO₂, which should shift nothing, yet its vacuum step lies 0.26 ± 0.05 V from that of the stack with no layer, for an unknown cause. So the zero of these shifts is unsure by about that much, and those from the blank were mostly more negative than the measured ones.", "threshold_shift_of_all_cells_V": {"mean": -0.718, "standard_error": 0.073, "cells": 128, "mean_from_the_stack_with_no_layer": -0.453}, "r2SCAN": {"vacuum_step_hafnia_less_silica_eV": -0.282, "slab_gap_eV": 3.057, "highest_filled_state_shares": {"O": 0.95, "Si": 0.0, "Hf": 0.05, "Pb": 0.0, "Ta": 0.0}, "lowest_empty_state_shares": {"O": 0.39, "Si": 0.01, "Hf": 0.03, "Pb": 0.54, "Ta": 0.03}, "threshold_shift_V": -0.725, "largest_force_left_eV_per_angstrom": 0.088, "dopants": {"Pb": {"effective_coordination_number": 3.17, "oxygen_bond_angstrom": 2.311, "share_of_its_oxygens_on_Si": 0.53, "share_of_its_oxygens_on_Hf": 0.58}, "Ta": {"effective_coordination_number": 5.46, "oxygen_bond_angstrom": 1.971, "share_of_its_oxygens_on_Si": 0.25, "share_of_its_oxygens_on_Hf": 0.67}}, "Si_O_Si_bridges": 41, "oxygens_on_one_Si": 14, "O_O_bonds": 0}, "structure_from_the_learned_potentials": {"cell_angstrom": [10.5, 10.5, 30.0], "elements": "O Si O Si O O O O O O Si O Si O O O O Si O Si O O O Si O O Si O O O O Si Si Si O O Si O Si O O O O O O O Si Si Si O Si O Si Si O Si O O O O Si O Si Si O O O O O O Si O O Hf O O Hf Hf Hf Hf O Hf O O Hf O Hf Hf Hf Hf O Hf O O O Hf O O Hf Hf O O O O O O O O O O O Hf Hf O O O O O Hf O Hf Hf O Hf Hf O O O Hf O O O O O O O Hf O O O O O O O O O Pb O Pb O Ta O O Pb Pb O Pb O O O Pb O Ta", "tags": "0111001110100100101001000110011000001110001100011101000001111011111110112112122221121222211112211221122221221212112122212112111222211211111212111111111111111111111", "positions_angstrom": [[3.092, 1.121, 7.79], [0.293, 9.494, 10.619], [5.273, 5.875, 10.002], [6.762, 9.476, 13.705], [2.183, 6.984, 5.999], [3.866, 6.94, 8.039], [1.82, 2.276, 9.718], [10.038, 8.341, 9.748], [0.981, 1.404, 12.074], [9.058, 6.115, 8.708], [3.66, 9.804, 14.142], [5.565, 9.463, 7.632], [1.804, 0.98, 8.755], [0.168, 5.94, 10.695], [3.583, 2.873, 5.976], [0.832, 9.074, 6.637], [7.605, 3.977, 10.76], [8.568, 6.41, 7.198], [1.518, 10.196, 9.782], [7.041, 9.083, 8.193], [3.903, 4.361, 8.273], [3.118, 8.628, 13.153], [1.005, 6.893, 8.31], [4.42, 4.039, 6.759], [9.868, 6.897, 6.308], [6.785, 7.848, 13.619], [1.442, 1.27, 13.625], [9.535, 0.22, 5.629], [8.294, 2.97, 8.258], [9.845, 2.73, 10.431], [5.239, 9.957, 13.953], [8.001, 0.454, 6.162], [0.483, 0.132, 6.364], [3.167, 1.306, 6.185], [6.786, 10.088, 5.424], [8.024, 4.979, 6.575], [1.602, 5.498, 11.32], [8.885, 6.252, 13.249], [5.568, 1.858, 16.587], [7.524, 7.674, 7.44], [7.779, 2.079, 5.983], [0.487, 0.898, 7.811], [7.218, 9.21, 9.817], [0.962, 7.993, 14.572], [7.997, 10.326, 7.691], [5.934, 3.531, 6.965], [3.774, 6.914, 6.395], [8.286, 2.804, 9.907], [0.849, 2.593, 10.969], [0.838, 8.768, 11.955], [7.532, 3.424, 6.907], [6.836, 5.298, 14.447], [3.947, 5.738, 9.146], [5.308, 9.598, 6.035], [4.627, 8.132, 5.683], [0.841, 7.464, 6.786], [4.285, 0.281, 5.617], [7.536, 1.382, 10.272], [7.253, 10.12, 12.288], [9.488, 10.391, 10.944], [7.869, 10.392, 10.808], [4.343, 5.45, 5.931], [10.35, 6.816, 9.405], [7.71, 6.679, 14.287], [6.917, 0.975, 17.056], [1.855, 6.378, 12.654], [1.408, 3.939, 11.697], [2.71, 5.732, 10.201], [3.037, 4.244, 15.632], [1.712, 0.873, 5.552], [1.638, 7.941, 13.1], [5.872, 8.617, 16.914], [3.704, 3.098, 22.569], [4.293, 9.638, 17.523], [3.626, 7.937, 18.628], [8.905, 8.345, 24.524], [1.474, 8.596, 19.313], [10.201, 3.093, 24.152], [2.29, 8.346, 23.051], [4.953, 3.094, 24.154], [6.425, 10.094, 22.762], [0.985, 9.438, 16.026], [9.534, 5.225, 18.658], [8.954, 6.593, 22.566], [9.044, 9.8, 20.483], [8.904, 1.347, 24.524], [10.201, 6.593, 24.152], [10.203, 10.093, 24.153], [7.538, 1.344, 23.048], [9.831, 6.275, 16.998], [2.574, 1.532, 20.726], [3.886, 3.128, 20.436], [0.562, 0.259, 14.519], [8.953, 10.093, 22.566], [3.656, 8.347, 24.527], [7.792, 8.958, 17.096], [7.789, 2.916, 18.852], [3.655, 4.85, 24.528], [2.289, 4.847, 23.052], [3.505, 6.569, 20.415], [1.79, 6.484, 19.358], [0.846, 4.844, 24.574], [3.655, 1.347, 24.526], [8.905, 4.846, 24.525], [1.176, 6.596, 22.763], [1.186, 5.122, 17.313], [8.955, 3.094, 22.566], [6.098, 8.343, 24.572], [2.091, 10.107, 17.895], [6.427, 3.093, 22.763], [10.288, 8.062, 20.302], [4.953, 10.093, 24.153], [1.049, 4.595, 19.409], [7.816, 8.219, 20.942], [6.097, 1.344, 24.575], [1.021, 2.158, 16.976], [1.176, 3.094, 22.765], [1.176, 10.096, 22.764], [7.54, 4.844, 23.048], [0.087, 2.692, 19.554], [2.288, 1.345, 23.052], [8.946, 6.533, 20.368], [2.568, 8.364, 20.95], [7.538, 8.344, 23.049], [1.541, 1.421, 18.976], [7.65, 4.922, 20.811], [8.07, 1.279, 20.814], [3.704, 10.095, 22.568], [4.952, 6.593, 24.152], [6.425, 6.594, 22.761], [3.705, 6.597, 22.568], [4.764, 5.087, 19.79], [7.697, 9.882, 14.956], [0.847, 8.344, 24.576], [2.579, 3.258, 18.856], [7.853, 10.118, 18.893], [8.917, 3.303, 20.482], [10.252, 4.929, 20.934], [8.538, 7.452, 18.241], [0.847, 1.343, 24.576], [2.534, 4.776, 20.971], [6.097, 4.843, 24.574], [5.162, 0.096, 18.978], [0.767, 7.769, 17.281], [5.597, 2.153, 20.504], [1.194, 2.754, 14.227], [7.23, 6.159, 10.775], [9.656, 9.94, 16.71], [2.93, 6.543, 16.783], [4.32, 0.881, 16.43], [1.263, 3.653, 15.928], [2.983, 0.742, 13.718], [8.36, 7.169, 15.735], [8.822, 1.234, 15.626], [4.81, 4.062, 14.066], [10.046, 4.631, 15.565], [8.796, 4.114, 13.543], [3.132, 9.288, 15.621], [5.392, 2.701, 17.998], [0.363, 10.409, 19.752], [6.459, 4.728, 18.333], [5.966, 2.74, 15.307], [6.653, 1.298, 19.188]]}, "structure_after_r2SCAN": {"cell_angstrom": [10.5, 10.5, 30.0], "elements": "O Si O Si O O O O O O Si O Si O O O O Si O Si O O O Si O O Si O O O O Si Si Si O O Si O Si O O O O O O O Si Si Si O Si O Si Si O Si O O O O Si O Si Si O O O O O O Si O O Hf O O Hf Hf Hf Hf O Hf O O Hf O Hf Hf Hf Hf O Hf O O O Hf O O Hf Hf O O O O O O O O O O O Hf Hf O O O O O Hf O Hf Hf O Hf Hf O O O Hf O O O O O O O Hf O O O O O O O O O Pb O Pb O Ta O O Pb Pb O Pb O O O Pb O Ta", "tags": "0111001110100100101001000110011000001110001100011101000001111011111110112112122221121222211112211221122221221212112122212112111222211211111212111111111111111111111", "positions_angstrom": [[3.092, 1.121, 7.79], [0.304, 9.509, 10.579], [5.273, 5.88, 10.0], [6.842, 9.502, 13.637], [2.183, 6.984, 5.999], [3.866, 6.94, 8.039], [1.787, 2.31, 9.663], [10.033, 8.372, 9.696], [1.003, 1.439, 12.008], [9.058, 6.115, 8.708], [3.734, 9.852, 14.004], [5.565, 9.463, 7.632], [1.804, 0.98, 8.755], [0.164, 5.991, 10.694], [3.583, 2.873, 5.976], [0.832, 9.074, 6.637], [7.558, 4.005, 10.719], [8.568, 6.41, 7.198], [1.555, 10.194, 9.768], [7.041, 9.083, 8.193], [3.903, 4.361, 8.273], [3.15, 8.68, 13.031], [1.005, 6.893, 8.31], [4.42, 4.039, 6.759], [9.868, 6.897, 6.308], [6.866, 7.876, 13.556], [1.556, 1.335, 13.527], [9.535, 0.22, 5.629], [8.294, 2.97, 8.258], [9.822, 2.782, 10.426], [5.314, 9.964, 13.834], [8.001, 0.454, 6.162], [0.483, 0.132, 6.364], [3.167, 1.306, 6.185], [6.786, 10.088, 5.424], [8.024, 4.979, 6.575], [1.599, 5.538, 11.3], [8.993, 6.346, 13.126], [5.743, 1.947, 16.404], [7.524, 7.674, 7.44], [7.779, 2.079, 5.983], [0.487, 0.898, 7.811], [7.228, 9.216, 9.808], [1.044, 8.049, 14.535], [7.997, 10.326, 7.691], [5.934, 3.531, 6.965], [3.774, 6.914, 6.395], [8.267, 2.832, 9.901], [0.836, 2.634, 10.925], [0.82, 8.777, 11.916], [7.532, 3.424, 6.907], [7.019, 5.351, 14.423], [3.947, 5.738, 9.146], [5.308, 9.598, 6.035], [4.627, 8.132, 5.683], [0.841, 7.464, 6.786], [4.285, 0.281, 5.617], [7.522, 1.404, 10.236], [7.334, 10.156, 12.238], [9.521, 10.449, 10.85], [7.9, 10.422, 10.755], [4.343, 5.45, 5.931], [10.342, 6.84, 9.395], [7.85, 6.746, 14.204], [7.088, 1.074, 16.9], [1.881, 6.413, 12.625], [1.387, 3.98, 11.65], [2.7, 5.753, 10.177], [3.251, 4.306, 15.481], [1.712, 0.873, 5.552], [1.673, 7.985, 13.05], [6.017, 8.715, 16.792], [3.89, 3.217, 22.412], [4.451, 9.76, 17.385], [3.778, 8.058, 18.459], [9.091, 8.464, 24.367], [1.641, 8.702, 19.185], [10.387, 3.212, 23.995], [2.476, 8.465, 22.894], [5.139, 3.213, 23.997], [6.611, 10.213, 22.605], [1.12, 9.543, 15.96], [9.738, 5.329, 18.503], [9.14, 6.712, 22.409], [9.214, 9.916, 20.339], [9.09, 1.466, 24.367], [10.387, 6.712, 23.995], [10.389, 10.212, 23.996], [7.724, 1.463, 22.891], [10.018, 6.386, 16.857], [2.76, 1.654, 20.578], [4.057, 3.253, 20.291], [0.696, 0.321, 14.427], [9.139, 10.212, 22.41], [3.842, 8.466, 24.37], [7.938, 9.046, 16.98], [7.971, 3.03, 18.672], [3.841, 4.969, 24.371], [2.475, 4.966, 22.895], [3.696, 6.686, 20.259], [1.975, 6.594, 19.21], [1.032, 4.963, 24.417], [3.841, 1.466, 24.37], [9.091, 4.964, 24.368], [1.362, 6.715, 22.606], [1.39, 5.236, 17.153], [9.141, 3.213, 22.409], [6.284, 8.462, 24.415], [2.257, 10.224, 17.761], [6.613, 3.212, 22.606], [10.459, 8.178, 20.158], [5.139, 10.212, 23.996], [1.237, 4.714, 19.26], [7.988, 8.338, 20.785], [6.283, 1.462, 24.418], [1.215, 2.254, 16.841], [1.362, 3.213, 22.608], [1.362, 10.215, 22.607], [7.726, 4.963, 22.892], [0.261, 2.809, 19.403], [2.474, 1.464, 22.895], [9.117, 6.654, 20.212], [2.757, 8.468, 20.794], [7.724, 8.463, 22.892], [1.705, 1.535, 18.852], [7.83, 5.041, 20.644], [8.236, 1.398, 20.648], [3.89, 10.214, 22.411], [5.138, 6.712, 23.995], [6.611, 6.712, 22.604], [3.891, 6.716, 22.411], [4.936, 5.201, 19.595], [7.796, 9.934, 14.861], [1.033, 8.463, 24.419], [2.76, 3.369, 18.706], [7.994, 10.218, 18.758], [9.094, 3.424, 20.322], [10.434, 5.042, 20.776], [8.711, 7.545, 18.11], [1.033, 1.462, 24.419], [2.725, 4.897, 20.815], [6.283, 4.962, 24.417], [5.316, 0.238, 18.819], [0.929, 7.881, 17.19], [5.79, 2.311, 20.323], [1.349, 2.827, 14.114], [7.238, 6.188, 10.765], [9.777, 10.054, 16.6], [3.154, 6.658, 16.63], [4.498, 0.967, 16.245], [1.479, 3.748, 15.801], [3.094, 0.797, 13.558], [8.525, 7.266, 15.617], [8.943, 1.305, 15.46], [5.028, 4.158, 13.916], [10.252, 4.743, 15.412], [9.036, 4.203, 13.486], [3.241, 9.362, 15.496], [5.572, 2.821, 17.789], [0.528, 10.527, 19.613], [6.635, 4.839, 18.141], [6.163, 2.768, 15.091], [6.83, 1.42, 19.024]]}, "run_times": ["melt and quench of 2 cells with the learned potential PET-MAD, 64 runs (163 atoms): 2,686 to 6,185 s each on 4 vCPUs (AMD EPYC).", "r²SCAN relaxation, 128 runs (163 atoms): 104 to 767 s each on 16 vCPUs (AMD EPYC, Intel Xeon).", "HSE06 single point, 4 runs (163 atoms): 394 to 766 s each on 16 vCPUs (AMD EPYC, Intel Xeon)."]}